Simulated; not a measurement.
{"formula": "CaCu2GaAl", "space_group": "Imm2", "property": "Bader charges", "method": {"name": "r²SCAN, with Bader's analysis of the density", "program": "our DFT code", "known_error": "In our tests on over 100 crystals, our DFT code's and VASP's mean charges of an element differed by 0.01 e in the median, and by about 0.3 e at most, in perchlorates, where our DFT code's match a calculation with all the electrons."}, "notes": ["Sites are numbered by element in the order of the structure's list, and are given only where an element's atoms differ by 0.05 e or more.", "A Bader charge is not an oxidation state: in a salt it's usually smaller, and in an alloy it also counts how the atoms share the space.", "Our own script averages the atoms' charges, and gives any maximum of the density on a bond between two like atoms of a non-metal or metalloid to those atoms.", "Electrons between the atoms, as in an electride, count as an atom's unless the density has a maximum there."], "values": {"mean_charges_e": {"Ca": 1.38, "Cu": -0.81, "Ga": -0.99, "Al": 1.23}, "charges_of_unlike_sites_e": {"Cu1": -1.14, "Cu2": -0.47}, "mean_basin_volumes_Å3": {"Ca": 13.6, "Cu": 19.3, "Ga": 23.7, "Al": 11.5}}, "structure": {"cell": {"a": 3.845, "b": 4.12, "c": 11.037}, "sites": [["Ca", "2a", 0, 0, 0], ["Cu", "2a", 0, 0, 0.3946], ["Cu", "2b", 0, 0.5, 0.26], ["Ga", "2a", 0, 0, 0.6158], ["Al", "2b", 0, 0.5, 0.7583]], "relaxed_in": "r²SCAN", "starting_structure": "a calculated one from the Alexandria database"}, "ground_state": {"method": "r²SCAN", "program": "our DFT code", "energy_above_hull_meV_per_atom": 98, "magnetic_order": "none"}, "run_times": {"this_property": ["Our DFT code, r²SCAN single point with Bader charges (5 atoms, 1,125 k-points): 44 s on 4 vCPUs (Intel Xeon)."]}}